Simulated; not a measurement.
{"formula": "Nb5Sb4", "space_group": "I4/m", "property": "phonon-limited electrical resistivity", "method": {"name": "Harmonic phonons and their coupling to the electrons by linear response in r²SCAN, without spin–orbit coupling, and then the Boltzmann equation, whose result our own script scales to the converged plasma energy", "program": "dft", "known_error": "In our tests it gave 0.35 to 1.6 times the measured resistivities of 37 compounds, and typically 0.85 times."}, "notes": ["The mesh of phonons stands for a supercell 18 Å wide. The electrons' smearing of 0.4 eV, with which the phonons were calculated, can hide a weak charge-density wave. For the sums over the Fermi surface, the phonons and their coupling were interpolated onto a much denser mesh.", "The resistivity that is given without an axis is the inverse of the conductivity's mean over directions, the mean free path is a mean too, and the plasma energy a root mean square.", "The mean free path isn't scaled to the converged plasma energy, and its convergence with the mesh for the Fermi surface wasn't checked. With an eighth of the points on the mesh for the Fermi surface, the resistivity comes out within 1%, and the wire's differs by under 1%. The full mesh's density of states is within 3% of the converged one. The phonons' own mesh wasn't refined.", "In our tests on 20 superconductors, λ in r²SCAN was typically 1.5 times the value inferred from experiment."], "caution": "Some of these results are doubtful; see the notes after them.", "values": {"resistivity_300K_microohm_cm": 53, "resistivity_by_axis_300K_microohm_cm": {"a": 62, "c": 42}, "resistivity_rise_300K_percent_per_K": 0.36, "resistivity_77K_microohm_cm": 8.2, "resistivity_of_8nm_wire_along_best_of_three_axes_300K_microohm_cm": 61, "current_weighted_mean_free_path_300K_nm": 5.1, "drude_lifetime_300K_fs": 12, "electronic_thermal_conductivity_by_wiedemann_franz_300K_W_per_m_K": 14, "plasma_energy_eV": 2.8, "plasma_energy_by_axis_eV": {"a": 2.6, "c": 3.0}, "root_mean_square_fermi_speed_1e6_m_per_s": 0.35, "states_of_both_spins_at_fermi_level_per_eV_per_atom": 0.51, "electron_phonon_coupling_lambda": 0.37, "transport_electron_phonon_coupling": 0.37, "phonon_energy_below_which_half_of_the_transport_coupling_lies_meV": 16, "phonon_energy_below_which_half_of_the_resistivity_at_77K_lies_meV": 13}, "structure": {"cell": {"a": 10.386, "c": 3.581}, "sites": [["Nb", "2a", 0, 0, 0], ["Nb", "8h", 0.3114, 0.3734, 0], ["Sb", "8h", 0.0543, 0.2914, 0]], "relaxed_in": "r²SCAN", "starting_structure": "a measured one from the Crystallography Open Database"}, "ground_state": {"method": "r²SCAN", "program": "dft", "energy_above_hull_meV_per_atom": 0, "magnetic_order": "none"}, "notes_on_the_results": {"notes": ["The density of states is averaged over much less than 0.1 eV, and a mean over that range differs from it.", "In μΩ cm, the resistivity is 1207 times the transport coupling, λ_tr, over the square of the plasma energy in eV, times 0.96 for how fully 300 K excites the phonons, and times 0.95 for the rest: the current favours the states that scatter least, and the bands change within kT of the Fermi level. The rise with temperature and the value at 77 K are by Ziman's formula, which at 77 K lay 10 to 80% above the full Boltzmann equation in our tests.", "The wire is a square one along c, the best of three directions at right angles, whose walls scatter every electron diffusely. Wires in other directions may differ: in our two tests on cubic metals, they gave up to 7% more in NiAl, and about twice as much in ReO₃.", "The remaining notes are on the crystal's structure and ground state.", "Learned potentials relaxed some other structures of this formula and put them higher, and DFT didn't calculate them, so one may still be lower."]}, "run_times": {"this_property": ["r²SCAN single point, 2 runs (9 atoms): 8 s (81 k-points) and 27 s (648 k-points) on 4 vCPUs (Intel Xeon).", "r²SCAN relaxation (9 atoms, 192 k-points, 2 steps): 12 s on 4 vCPUs (Intel Xeon Platinum 8488C).", "r²SCAN DFPT electron–phonon coupling with its ground state, Boltzmann resistivity and Eliashberg equations (9 atoms, 192 k-points, 24-point q-mesh, 3,000-point fine k- and q-mesh): 16 min on 60 vCPUs (AMD EPYC).", "Together these used 16 vCPU-hours."]}}